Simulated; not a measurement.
{"layers_of": "Cl", "formula": "Cl", "series": "Only the coverage changes.", "face": "Rh(111)", "about": "Part of a network of reactions for the thermal atomic layer deposition of Rh on itself. The slab was cut from the crystal at rev-vdW-DF2's lattice (a = 3.811 Å), and is 6.6 Å thick, with its lowest 50% of atoms held. In rev-vdW-DF2's tests of this slab with Cl, CO and an adatom, a finer k-mesh than the energies' moved an energy of adsorption by up to 0.01 eV (0.6%), a wider cell (where the site was the same) by 0.04 eV (2.1%), and more held layers by 0.06 eV (3.0%), where the percentages are of those energies' mean size. The clean slab has no moment in rev-vdW-DF2, but r²SCAN+rVV10 has a magnetic state that is 3 meV an atom lower, which isn't used.", "method": "Plane-wave PAW DFT in our DFT code. rev-vdW-DF2 made the structures and vibrations, from starts that learned potentials proposed, and r²SCAN+rVV10, optB88-vdW and RPBE are single points on those structures. optB88-vdW is close kin to rev-vdW-DF2, so their agreement shows little. RPBE has no dispersion, so it binds large fragments too weakly, to the slab and to each other. A star marks what is adsorbed. Energies are electronic, with no zero-point energy unless they say so. PET-MAD ran with D3 dispersion. The slab is Rh64, with its lowest 32 atoms held, in a cell of 1.01 nm² by 22.5 Å, with a dipole correction. Its k-mesh is 2×2 shifted for structures and 3×3 shifted for energies, which are extrapolated from a Gaussian smearing of 0.2 eV. Each energy had a search for lower electronic states. rev-vdW-DF2's also tested for a magnet, and the other methods have spin only where it found one. Each layer is the lowest that was found with every copy whole and touching the slab, and with no atom of the slab over about 1.8 Å from its site. It has to repeat with the cell, so an order that doesn't fit is missed. Copies may not come within bonding distance, of about 1.25 single bonds, except by metal, Si or B atoms, or as bare P. Nothing here tests a layer against breaking up, or against a compound of the film.", "known_errors": ["Against 9 binding energies of H, O and small molecules on Ru, Rh and Ir, derived from measurements, the mean absolute error was 0.33 eV (29% of the mean size) in rev-vdW-DF2, 0.49 (43%) in r²SCAN+rVV10, 0.33 (29%) in optB88-vdW and 0.29 (25%) in RPBE. In rev-vdW-DF2, all of them were too strong. RPBE's error is mostly that of NH₃ and two alkanes, which it binds too weakly or not at all. In rev-vdW-DF2, 7 differences between them of over 0.2 eV (0.61 on average) were 25% off, and 100% had the right sign. So rev-vdW-DF2 missed our pass mark (0.2 eV and 25%, with differences under 50% off and 85% right in sign). Trends between faces are barely tested. No measured case had a halogen, a precursor or a large ligand, or was on Mo or a compound.", "Against the 7 densest layers seen in vacuum on Ru and Rh, the mean absolute error was 0.10 of a layer (17% of the mean size) in rev-vdW-DF2, 0.14 (23%) in r²SCAN+rVV10, 0.10 (17%) in optB88-vdW and 0.08 (14%) in RPBE. Ours end where one more molecule binds by under 30 kT, partly at assumed temperatures, and Cl's and Br's were 56% and 31% too dense in rev-vdW-DF2, though slow sticking may limit the measured ones. Against 2 measured falls of binding with coverage on Ru, the mean absolute error was 0.18 eV (41% of the mean size) in rev-vdW-DF2, 0.15 (34%) in r²SCAN+rVV10, 0.18 (40%) in optB88-vdW and 0.07 (16%) in RPBE. So rev-vdW-DF2 met our pass mark (20% in the layers, and 0.2 eV and 50% in the falls). No measured case was of a large ligand, or on Mo or a compound.", "For 42 random fragments and faces, a search twice as long from another seed differed by 0.010 eV a copy on average over 216 counts (4% of their mean change with coverage), and 0.24 at worst, where no atom of the slab had moved by over 0.8 Å. Where one had, it was 0.037 eV a copy on average over 69 counts (11% of their mean change with coverage), and 0.23 at worst.", "In 54 random cases with no spin in the narrower cells, VASP's r²SCAN+rVV10 gave the changes in a copy's mean energy with coverage within 0.011 eV of this program's on average (2.4% of their mean size), and 0.05 eV at worst."], "search": "At each count the learned potential PET-MAD began 64 to 80 relaxations, of ordered and random arrangements and of changes to the lowest. Another learned potential also ranked the lowest, with short anneals. DFT relaxed up to 4 of each count, and a lower one may exist.", "reaction": "½ Cl2(g) → Cl*", "how_to_read": "A further copy's energy is the mean for those added since the row before. Structures have z from the clean slab's highest atom. Only the last listed copy vibrates, with everything else still, and it needn't be a typical one.", "clean_face_in_rev-vdW-DF2": {"sides_Å": [[10.78, 0.0], [-5.39, 9.34]], "repeats_of_its_smallest_cell": 16, "work_function_eV": 5.43, "highest_atoms_Å": "Rh -0.01 0.00 -2.17; Rh -1.35 2.34 -2.17; Rh -2.70 4.67 -2.17; Rh -4.05 7.00 -2.17; Rh 2.69 0.00 -2.17; Rh 1.34 2.34 -2.17; Rh -0.01 4.67 -2.17; Rh -1.35 7.01 -2.17; Rh 5.38 0.00 -2.17; Rh 4.04 2.34 -2.17; Rh 2.69 4.67 -2.17; Rh 1.34 7.01 -2.17; Rh 8.08 0.00 -2.17; Rh 6.73 2.34 -2.17; Rh 5.38 4.67 -2.17; Rh 4.04 7.01 -2.17; Rh -0.01 1.56 0.00; Rh -1.35 3.89 0.00; Rh -2.70 6.23 0.00; Rh -4.05 8.56 0.00; Rh 2.69 1.56 0.00; Rh 1.34 3.89 0.00; Rh -0.01 6.23 0.00; Rh -1.36 8.56 0.00; Rh 5.38 1.56 0.00; Rh 4.04 3.89 0.00; Rh 2.69 6.23 0.00; Rh 1.34 8.56 0.00; Rh 8.08 1.56 0.00; Rh 6.73 3.89 0.00; Rh 5.38 6.23 0.00; Rh 4.03 8.56 0.00"}, "layers": [{"copies": 1, "per_nm²": 1.0, "each_further_copy_eV": {"rev-vdW-DF2": -2.19, "r²SCAN+rVV10": -2.5, "optB88-vdW": -2.15, "RPBE": -1.66, "range": "0.84 eV, 40% of their mean size (0.35 eV without RPBE)", "signs": "agree"}, "in_rev-vdW-DF2": {"copies_by_their_bonds": {"Cl to 3 Rh": 1}, "bonds_to_the_slab_Å": {"Cl–Rh": "2.42 to 2.43"}, "mean_bader_charge_e": -0.36, "work_function_eV": 5.37, "largest_move_of_a_slab_atom_Å": 0.06, "the_last_copy's_wavenumbers_cm-1": "131 136 232", "structure_Å": "Cl -1.36 5.46 1.86"}}, {"copies": 3, "per_nm²": 3.0, "each_further_copy_eV": {"rev-vdW-DF2": -2.17, "r²SCAN+rVV10": -2.49, "optB88-vdW": -2.15, "RPBE": -1.65, "range": "0.84 eV, 40% of their mean size (0.34 eV without RPBE)", "signs": "agree"}, "mean_of_all_copies_eV": {"rev-vdW-DF2": -2.18, "r²SCAN+rVV10": -2.49, "optB88-vdW": -2.15, "RPBE": -1.65}, "in_rev-vdW-DF2": {"copies_by_their_bonds": {"Cl to 3 Rh": 3}, "bonds_to_the_slab_Å": {"Cl–Rh": "2.42 to 2.44"}, "to_the_nearest_other_copy_Å": "5.38", "mean_bader_charge_e": -0.37, "work_function_eV": 5.26, "largest_move_of_a_slab_atom_Å": 0.06, "the_last_copy's_wavenumbers_cm-1": "129 133 230", "structure_Å": "Cl -0.01 3.12 1.87; Cl 5.37 3.12 1.87; Cl 2.68 7.78 1.87"}}, {"copies": 4, "per_nm²": 4.0, "each_further_copy_eV": {"rev-vdW-DF2": -2.14, "r²SCAN+rVV10": -2.45, "optB88-vdW": -2.13, "RPBE": -1.63, "range": "0.82 eV, 39% of their mean size (0.32 eV without RPBE)", "signs": "agree"}, "mean_of_all_copies_eV": {"rev-vdW-DF2": -2.17, "r²SCAN+rVV10": -2.48, "optB88-vdW": -2.14, "RPBE": -1.65}, "in_rev-vdW-DF2": {"copies_by_their_bonds": {"Cl to 3 Rh": 4}, "bonds_to_the_slab_Å": {"Cl–Rh": "2.43 to 2.44"}, "to_the_nearest_other_copy_Å": "5.39", "mean_bader_charge_e": -0.37, "work_function_eV": 5.21, "largest_move_of_a_slab_atom_Å": 0.06, "the_last_copy's_wavenumbers_cm-1": "126 131 228", "structure_Å": "Cl -0.01 3.12 1.88; Cl 5.38 3.12 1.88; Cl 2.69 7.79 1.88; Cl -2.71 7.79 1.88"}}, {"copies": 6, "per_nm²": 6.0, "each_further_copy_eV": {"rev-vdW-DF2": -1.82, "r²SCAN+rVV10": -2.07, "optB88-vdW": -1.82, "RPBE": -1.25, "range": "0.82 eV, 47% of their mean size (0.25 eV without RPBE)", "signs": "agree"}, "mean_of_all_copies_eV": {"rev-vdW-DF2": -2.05, "r²SCAN+rVV10": -2.35, "optB88-vdW": -2.04, "RPBE": -1.51}, "in_rev-vdW-DF2": {"copies_by_their_bonds": {"Cl to 3 Rh": 4, "Cl to 2 Rh": 2}, "bonds_to_the_slab_Å": {"Cl–Rh": "2.39 to 2.55"}, "to_the_nearest_other_copy_Å": "3.47 to 3.55", "mean_bader_charge_e": -0.36, "work_function_eV": 5.45, "largest_move_of_a_slab_atom_Å": 0.05, "the_last_copy_is_bonded": "Cl to 3 Rh", "the_last_copy's_wavenumbers_cm-1": "91 130 231", "structure_Å": "Cl 1.36 6.18 2.01; Cl 8.18 0.09 1.92; Cl 5.42 3.22 1.87; Cl 10.71 3.02 1.87; Cl 3.40 0.40 2.01; Cl -4.06 6.86 1.92"}}, {"copies": 7, "per_nm²": 7.0, "each_further_copy_eV": {"rev-vdW-DF2": -1.61, "r²SCAN+rVV10": -1.83, "optB88-vdW": -1.64, "RPBE": -1.06, "range": "0.77 eV, 50% of their mean size (0.22 eV without RPBE)", "signs": "agree"}, "mean_of_all_copies_eV": {"rev-vdW-DF2": -1.99, "r²SCAN+rVV10": -2.27, "optB88-vdW": -1.98, "RPBE": -1.45}, "in_rev-vdW-DF2": {"copies_by_their_bonds": {"Cl to 2 Rh": 5, "Cl to 3 Rh": 2}, "bonds_to_the_slab_Å": {"Cl–Rh": "2.35 to 2.61"}, "to_the_nearest_other_copy_Å": "3.54 to 3.93", "mean_bader_charge_e": -0.36, "work_function_eV": 5.65, "largest_move_of_a_slab_atom_Å": 0.06, "the_last_copy_is_bonded": "Cl to 3 Rh", "the_last_copy's_wavenumbers_cm-1": "92 150 245", "structure_Å": "Cl 6.63 6.24 2.02; Cl 2.73 7.81 1.88; Cl 7.52 2.70 2.02; Cl -0.69 5.20 2.02; Cl 2.77 3.88 2.01; Cl 4.66 0.37 2.01; Cl 1.14 0.72 1.90"}}, {"copies": 8, "per_nm²": 7.9, "each_further_copy_eV": {"rev-vdW-DF2": -1.16, "r²SCAN+rVV10": -1.31, "optB88-vdW": -1.17, "RPBE": -0.52, "range": "0.79 eV, 76% of their mean size (0.15 eV without RPBE)", "signs": "agree"}, "mean_of_all_copies_eV": {"rev-vdW-DF2": -1.89, "r²SCAN+rVV10": -2.15, "optB88-vdW": -1.88, "RPBE": -1.33}, "in_rev-vdW-DF2": {"copies_by_their_bonds": {"Cl to 2 Rh": 8}, "bonds_to_the_slab_Å": {"Cl–Rh": "2.38 to 2.40"}, "to_the_nearest_other_copy_Å": "3.53", "mean_bader_charge_e": -0.35, "work_function_eV": 5.85, "largest_move_of_a_slab_atom_Å": 0.04, "the_last_copy's_wavenumbers_cm-1": "104 153 249", "structure_Å": "Cl 3.41 0.39 2.01; Cl 2.71 3.86 2.01; Cl -5.37 8.52 2.01; Cl 6.75 1.52 2.01; Cl 6.10 5.06 2.01; Cl 2.06 7.40 2.01; Cl -1.33 6.19 2.01; Cl -0.64 2.73 2.01"}}, {"copies": 9, "per_nm²": 8.9, "each_further_copy_eV": {"rev-vdW-DF2": -0.75, "r²SCAN+rVV10": -0.88, "optB88-vdW": -0.82, "RPBE": -0.13, "range": "0.75 eV, 116% of their mean size (0.13 eV without RPBE)", "signs": "agree"}, "mean_of_all_copies_eV": {"rev-vdW-DF2": -1.76, "r²SCAN+rVV10": -2.01, "optB88-vdW": -1.76, "RPBE": -1.2}, "in_rev-vdW-DF2": {"copies_by_their_bonds": {"Cl to 2 Rh": 6, "Cl to 3 Rh": 2, "Cl to 1 Rh": 1}, "bonds_to_the_slab_Å": {"Cl–Rh": "2.27 to 2.59"}, "to_the_nearest_other_copy_Å": "3.37 to 3.70", "mean_bader_charge_e": -0.34, "work_function_eV": 6.05, "largest_move_of_a_slab_atom_Å": 0.13, "the_last_copy_is_bonded": "Cl to 2 Rh", "the_last_copy's_wavenumbers_cm-1": "98 113 267", "structure_Å": "Cl 1.02 1.53 2.07; Cl 2.68 10.90 2.32; Cl 4.38 1.53 2.07; Cl 2.69 4.67 1.91; Cl 4.57 7.69 2.07; Cl -0.88 4.78 2.07; Cl 6.25 4.77 2.07; Cl -2.70 7.78 1.84; Cl 0.81 7.70 2.07"}}, {"copies": 11, "per_nm²": 10.9, "each_further_copy_eV": {"rev-vdW-DF2": -0.3, "r²SCAN+rVV10": -0.35, "optB88-vdW": -0.2, "RPBE": 0.63, "range": "0.98 eV, 265% of their mean size (0.15 eV without RPBE)", "signs": "differ, but only by RPBE's"}, "mean_of_all_copies_eV": {"rev-vdW-DF2": -1.49, "r²SCAN+rVV10": -1.71, "optB88-vdW": -1.48, "RPBE": -0.87}, "in_rev-vdW-DF2": {"copies_by_their_bonds": {"Cl to 3 Rh": 7, "Cl to 1 Rh": 4}, "bonds_to_the_slab_Å": {"Cl–Rh": "2.30 to 2.47"}, "to_the_nearest_other_copy_Å": "3.04 to 3.14", "mean_bader_charge_e": -0.3, "work_function_eV": 6.06, "largest_move_of_a_slab_atom_Å": 0.07, "the_last_copy_is_bonded": "Cl to 3 Rh", "the_last_copy's_wavenumbers_cm-1": "180 183 222", "structure_Å": "Cl -0.04 6.20 2.37; Cl 8.08 1.60 2.37; Cl 2.69 1.56 2.37; Cl 2.69 4.64 1.94; Cl 5.42 6.20 2.37; Cl -0.18 3.21 1.83; Cl 5.56 3.21 1.84; Cl 2.69 7.78 1.86; Cl 0.03 0.02 1.94; Cl -2.70 7.58 1.84; Cl -0.03 9.35 1.95"}}, {"copies": 12, "per_nm²": 11.9, "each_further_copy_eV": {"rev-vdW-DF2": -0.4, "r²SCAN+rVV10": -0.5, "optB88-vdW": -0.34, "RPBE": 0.48, "range": "0.98 eV, 228% of their mean size (0.16 eV without RPBE)", "signs": "differ, but only by RPBE's"}, "mean_of_all_copies_eV": {"rev-vdW-DF2": -1.4, "r²SCAN+rVV10": -1.61, "optB88-vdW": -1.38, "RPBE": -0.75}, "in_rev-vdW-DF2": {"copies_by_their_bonds": {"Cl to 3 Rh": 8, "Cl to 1 Rh": 4}, "bonds_to_the_slab_Å": {"Cl–Rh": "2.30 to 2.47"}, "to_the_nearest_other_copy_Å": "3.11 to 3.14", "mean_bader_charge_e": -0.29, "work_function_eV": 6.02, "largest_move_of_a_slab_atom_Å": 0.07, "the_last_copy_is_bonded": "Cl to 3 Rh", "the_last_copy's_wavenumbers_cm-1": "207 208 235", "structure_Å": "Cl -4.04 7.00 1.95; Cl -1.35 2.33 1.95; Cl 4.04 5.45 1.85; Cl 6.74 3.89 2.37; Cl 4.04 2.33 1.95; Cl -1.35 8.56 2.37; Cl 1.35 3.89 2.37; Cl 6.74 0.78 1.85; Cl -1.35 5.45 1.85; Cl 1.35 7.00 1.95; Cl 4.04 8.56 2.37; Cl 1.35 0.78 1.85"}}, {"copies": 13, "per_nm²": 12.9, "each_further_copy_eV": {"rev-vdW-DF2": 2.78, "r²SCAN+rVV10": 3.2, "optB88-vdW": 2.81, "RPBE": 3.66, "range": "0.88 eV, 28% of their mean size (0.42 eV without RPBE)", "signs": "agree"}, "mean_of_all_copies_eV": {"rev-vdW-DF2": -1.08, "r²SCAN+rVV10": -1.24, "optB88-vdW": -1.06, "RPBE": -0.41}, "in_rev-vdW-DF2": {"copies_by_their_bonds": {"Cl to 3 Rh": 7, "Cl to 1 Rh": 6}, "bonds_to_the_slab_Å": {"Cl–Rh": "2.26 to 2.58"}, "to_the_nearest_other_copy_Å": "2.80 to 2.92", "mean_bader_charge_e": -0.25, "work_function_eV": 5.76, "largest_move_of_a_slab_atom_Å": 0.12, "the_last_copy_is_bonded": "Cl to 1 Rh", "the_last_copy's_wavenumbers_cm-1": "197 199 254", "structure_Å": "Cl 0.01 7.98 1.92; Cl 6.85 3.97 2.38; Cl 2.49 1.44 2.37; Cl 2.86 7.88 1.87; Cl 1.54 5.33 1.94; Cl 0.00 2.92 1.87; Cl 10.78 0.00 1.88; Cl 5.39 6.46 2.37; Cl -1.52 5.34 1.92; Cl -2.86 7.87 1.86; Cl 3.94 3.95 2.37; Cl 8.27 1.45 2.37; Cl 5.38 1.42 2.38"}}], "denser_layers": "With 14 copies PET-MAD's relaxations left no such layer: two copies came within bonding distance (26 starts); a copy rose out of contact with the slab (5 starts); one of the slab's atoms left its site (1 start). DFT didn't try that count. Beyond 12 in the cell further copies bind over 3.5 eV more weakly than a lone one in rev-vdW-DF2, so those rows are forced packings. A real layer may saturate well before that.", "whether_the_methods_agree_on_further_copies": {"margin_eV": 0.05, "on_each_member's_sign": {"agree": 8, "disagree": 2}, "on_each_pair's_order": {"agree": 42, "disagree": 0, "too_close_to_tell": 3}}, "run_times": ["a search for a fragment's layers with the learned potential PET-MAD (80 atoms): 1,320 s on 16 vCPUs (AMD EPYC).", "anneals by molecular dynamics, and relaxations with a learned potential, and not DFT, 10 runs (65 to 77 atoms): 82 to 105 s each on one shared H100.", "relaxations with a learned potential, and not DFT, 10 runs (65 to 77 atoms): 1 to 2 s each on one shared H100.", "rev-vdW-DF2 relaxation of a slab in our DFT code, 39 runs (64 to 77 atoms): 26 to 81 s each on 16 vCPUs (AMD EPYC).", "rev-vdW-DF2 single point on a slab in our DFT code, with a search for lower electronic states, 12 runs (64 to 77 atoms): 21 to 310 s each on 16 vCPUs (AMD EPYC).", "r²SCAN+rVV10 single point on a slab in our DFT code, with a search for lower electronic states, 11 runs (64 to 77 atoms): 103 to 157 s each on 16 vCPUs (AMD EPYC).", "optB88-vdW single point on a slab in our DFT code, with a search for lower electronic states, 11 runs (64 to 77 atoms): 33 to 63 s each on 16 vCPUs (AMD EPYC).", "RPBE single point on a slab in our DFT code, with a search for lower electronic states, 11 runs (64 to 77 atoms): 26 to 47 s each on 16 vCPUs (AMD EPYC).", "rev-vdW-DF2 force constants of an adsorbate by finite differences in our DFT code, 10 runs (65 to 77 atoms): 61 to 84 s each on 16 vCPUs (AMD EPYC)."]}